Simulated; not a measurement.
{"what": "The least recoil energy that knocks TiO off a surface, as in sputtering and in the ion step of plasma atomic layer etching", "surface": "bare TiN(100), then modified (N replaced by 2 O: 6 in the cell, or 8.4 per nm²)", "kick": "It's given to the group TiO, led by its Ti, with ligands that it shared with its neighbours, along the outward normal. All its atoms get the same velocity, whereas a real collision usually hits one. Of a recoil of the Ti alone, only 75% would be the motion of the group as a whole, so its threshold could be quite different.", "series": "Other records change the material, its ending, the modifier, its coverage, the kicked atoms or the angle.", "method": "Born–Oppenheimer molecular dynamics in plane-wave PAW DFT, with r²SCAN in VASP, a cutoff of 400 eV and no dipole correction. It has a shifted 2×2 mesh, Gaussian smearing of 0.2 eV, whose free energy it follows, and the PAW files N, O and Ti_pv.", "search": "The kicked atoms are given one common velocity, and the rest start still, at 0 K. Velocity Verlet moves them on VASP's forces, with no thermostat and a time step that keeps each move under about 0.1 Å. As bonds stretch, the electrons are solved again from spin-polarised starts, and a lower state is taken. A trial near the threshold then goes back to about where that state became the lower. The energy that it still gains is added to the outward motion of the kicked atoms and their ligands. A trial ends once the leading atom has turned back, or has come clear, with whatever it carries, by 2.5 Å more than the covalent radii's sum and at least 4 Å, or by 0.8 Å less once it's over the whole slab and pulled by under 0.2 eV/Å. One that does neither in 1.6 ps or 700 steps, or that nears the slab's next image, counts as not leaving. One that is clear counts as leaving if it has energy to spare. That is its kinetic energy along the normal, less the binding that remains and the numerical drift of the total energy, of which a hot molecule, or one with atoms that weren't kicked, is charged only its rise's share. The binding comes from the slab and the fragment calculated apart, each neutral and as it stands. Kicks are tried until one that takes it off and one that doesn't lie within 6%. That assumes that a stronger kick never does less, which can fail where the atom runs into others or can take them with it. Where that seemed likely, a weaker kick was tried too.", "limits": "This is one site and one direction, and counts only the first flight. What leaves is taken to be neutral, and the electrons stay in their lowest state that was found. Their total spin is free to change, which a real flight may be too quick for, and would then cost more. There are no vibrations, which would spread the threshold, and no spin–orbit coupling, which would lower it for a heavy open-shell atom. It isn't the ion energy at which sputtering begins, since an ion passes on only part of its energy, and that has to be turned outwards.", "check_against_measurements": "Three thresholds in r²SCAN were checked against electron-beam damage. A threshold's largest part is the energy to free an atom, which was checked by 24 elements' cohesive energies, without zero-point or spin–orbit terms. In r²SCAN those are a mean of 0.36 eV (6%) off, and the differences between elements 0.51 eV (25%), of which 94% have the right sign. The three thresholds meet the marks that were set beforehand, and those differences miss theirs, of 20%. Neither check has a surface of this sort, so it's unchecked.", "slab": "Ti₃₂N₂₆O₁₂, over 71 Å². The slab was cut from the bulk crystal, with 4 atomic layers. The lowest 2 are held at the bulk's places. The modified layer is the lowest, in r²SCAN+rVV10 in our DFT code, of those that learned potentials proposed after 15,290 trial structures. A plasma leaves a layer that is less ordered, and often thicker. Its lattice is r²SCAN+rVV10's, from our DFT code. Its free atoms were relaxed in r²SCAN in VASP, to a largest force of 0.04 eV/Å.", "threshold_in_r²SCAN": {"eV": 12.3, "between_eV": [12.04, 12.57], "found": "as the middle of those two kicks, to within 2.2%", "the_Ti_leaves_just_above_it_as": "TiO", "ratio_to_the_frozen_removal_energy": 1.03}, "the_kicked_atoms": {"about": "In r²SCAN, before the kick. Bonds are judged by distance, up to 1.25 times the covalent radii's sum, but none is counted between a compound's cations, and only one for an H on a non-metal. Bader's charges scatter by about 0.1 e between like atoms.", "kicked_mass_Da": 63.9, "depth_of_the_Ti_under_the_highest_atom_Å": 2.55, "bonds_to_the_rest_Å": {"Ti–N": [1.9], "Ti–O": [1.91, 1.99, 1.99], "O–Ti": [1.95, 2.09]}, "bonds_within_the_group_Å": {"Ti–O": [1.91]}, "in_the_way": "Going straight, a kicked O would pass 2.76 Å from Ti 47. They're 3.37 Å apart at rest, and their covalent radii sum to 2.26.", "Bader_charges_e": {"the_kicked_Ti": 2.04, "the_whole_group": 0.83, "mean_of_the_atoms_that_hold_it": {"N": -1.69, "O": -1.26, "Ti": 1.88}}}, "frozen_removal_energy": {"about": "The energy to take the kicked atoms far away with every atom frozen, theirs and the slab's, as single points on the r²SCAN structure. The slab and the free atoms are each neutral, and each the lowest that a few starting spins led to. The other methods start from r²SCAN's electronic states, and only rVV10 has long-range dispersion. Nothing relaxes, so it's more than a desorption energy.", "eV": {"r²SCAN": 11.92, "r²SCAN+rVV10": 12.34, "PBEsol": 12.39, "RPBE": 10.07}, "the_methods": "agree that it costs energy", "spread_eV": 2.32, "spread_%_of_r²SCAN's": 19.5, "moments_in_r²SCAN_μB": {"free TiO": 2, "the slab that is left": 1.02}, "note": "The slab that is left has 0.7 μB in PBEsol and 1.0 μB in RPBE."}, "trials_in_r²SCAN": [{"kick_eV": 12.04, "outcome": "the Ti turned back", "after_fs": 483, "steps_calculated": 184, "highest_rise_of_the_group's_centre_Å": 5.64, "drift_of_the_total_energy_%_of_the_kick": -1.0}, {"kick_eV": 12.57, "outcome": "TiO leaves", "after_fs": 217, "steps_calculated": 90, "highest_rise_of_the_group's_centre_Å": 5.45, "kinetic_energy_along_the_normal_eV": 0.69, "binding_that_remains_eV": 0.1, "spare_eV": 0.66, "gained_by_changes_of_spin_state_eV": 0.01, "drift_of_the_total_energy_%_of_the_kick": -0.8}, {"kick_eV": 13.12, "outcome": "TiO leaves", "after_fs": 159, "steps_calculated": 70, "highest_rise_of_the_group's_centre_Å": 4.99, "kinetic_energy_along_the_normal_eV": 1.35, "binding_that_remains_eV": 0.16, "spare_eV": 1.27, "gained_by_changes_of_spin_state_eV": 0.02, "drift_of_the_total_energy_%_of_the_kick": -0.8}, {"kick_eV": 14.3, "outcome": "TiO leaves", "after_fs": 125, "steps_calculated": 60, "highest_rise_of_the_group's_centre_Å": 4.85, "kinetic_energy_along_the_normal_eV": 2.58, "binding_that_remains_eV": 0.24, "spare_eV": 2.45, "gained_by_changes_of_spin_state_eV": 0.02, "drift_of_the_total_energy_%_of_the_kick": -0.8}, {"kick_eV": 16.98, "outcome": "TiO leaves", "after_fs": 99, "steps_calculated": 61, "highest_rise_of_the_group's_centre_Å": 4.88, "kinetic_energy_along_the_normal_eV": 5.36, "binding_that_remains_eV": 0.23, "spare_eV": 5.22, "gained_by_changes_of_spin_state_eV": 0.04, "drift_of_the_total_energy_%_of_the_kick": -0.6}], "the_slowest_flight_that_left": {"about": "In r²SCAN, after the kick of 12.57 eV. The rise, the kinetic energy and the pull are along the normal, for the centre of mass of the kicked atoms with any ligands that hung on them, less any that have broken away. Their moment is that within the PAW spheres, which hold only part of it.", "columns": ["fs", "rise_Å", "kinetic_energy_eV", "the_cell's_potential_energy_eV", "pull_back_eV_per_Å", "moment_μB"], "rows": [[8.77, 0.53, 11.14, 1.39, 2.89, 0.58], [18.26, 1.05, 9.21, 2.97, 4.66, 0.79], [28.79, 1.57, 6.67, 4.61, 4.97, 0.86], [41.56, 2.08, 4.33, 6.59, 3.93, 0.97], [54.63, 2.51, 2.85, 7.96, 2.92, 1.2], [74.28, 3.02, 1.76, 9.44, 1.46, 1.16], [99.55, 3.54, 1.2, 9.59, 0.68, 1.2], [127.61, 4.05, 0.97, 9.72, 0.38, 1.18], [155.68, 4.51, 0.84, 9.64, 0.22, 1.16], [189.37, 5.03, 0.75, 10.05, 0.17, 1.16]], "hardest_pull_eV_per_Å": 5.04, "at_a_rise_of_Å": 1.48, "as_TiO_comes_clear": {"angle_from_the_normal_deg": 23, "kinetic_energy_of_its_sideways_motion_eV": 0.12, "kinetic_energy_of_its_rotation_and_vibration_eV": 0.12, "kinetic_energy_of_the_slab_eV": 1.64, "largest_move_of_an_atom_of_the_slab_Å": 0.44}}, "tests_of_the_method": {"The frozen removal energy in r²SCAN on a shifted 4×4 mesh": {"eV": 12.12, "difference_eV": 0.21, "difference_%": 1.8}}, "structure": {"about": "In Å, with atoms counted from 0.", "cell": [[8.449, 0.0, 0.0], [0.0, 8.449, 0.0], [0.0, 0.0, 22.6]], "symbols": ["Ti", "Ti", "Ti", "Ti", "Ti", "Ti", "Ti", "Ti", "N", "N", "N", "N", "N", "N", "N", "N", "Ti", "Ti", "Ti", "Ti", "Ti", "Ti", "Ti", "Ti", "N", "N", "N", "N", "N", "N", "N", "N", "Ti", "Ti", "Ti", "Ti", "Ti", "Ti", "Ti", "Ti", "N", "N", "N", "N", "N", "N", "N", "Ti", "Ti", "Ti", "Ti", "Ti", "Ti", "Ti", "Ti", "N", "O", "N", "O", "O", "O", "N", "O", "O", "O", "O", "O", "O", "O", "O"], "positions": [[2.112, 4.224, 2.0], [4.224, 6.336, 2.0], [2.112, 0.0, 2.0], [4.224, 2.112, 2.0], [6.336, 4.224, 2.0], [0.0, 6.336, 2.0], [6.336, 0.0, 2.0], [0.0, 2.112, 2.0], [4.224, 4.224, 2.0], [6.336, 6.336, 2.0], [4.224, 0.0, 2.0], [6.336, 2.112, 2.0], [0.0, 4.224, 2.0], [2.112, 6.336, 2.0], [0.0, 0.0, 2.0], [2.112, 2.112, 2.0], [4.224, 4.224, 4.112], [6.336, 6.336, 4.112], [4.224, 0.0, 4.112], [6.336, 2.112, 4.112], [0.0, 4.224, 4.112], [2.112, 6.336, 4.112], [0.0, 0.0, 4.112], [2.112, 2.112, 4.112], [6.336, 4.224, 4.112], [0.0, 6.336, 4.112], [6.336, 0.0, 4.112], [0.0, 2.112, 4.112], [2.112, 4.224, 4.112], [4.224, 6.336, 4.112], [2.112, 0.0, 4.112], [4.224, 2.112, 4.112], [6.325, 4.227, 6.344], [0.002, 6.232, 6.228], [6.232, 0.002, 6.228], [0.046, 2.217, 6.233], [2.122, 4.183, 6.276], [4.227, 6.325, 6.344], [2.217, 0.046, 6.233], [4.183, 2.122, 6.276], [2.11, 6.336, 6.251], [0.012, 0.012, 6.237], [2.114, 2.114, 6.222], [4.218, 4.218, 6.202], [6.346, 6.346, 6.258], [4.228, 0.005, 6.192], [6.336, 2.11, 6.251], [-1.736, 4.207, 10.214], [2.25, 6.357, 8.332], [0.037, 0.037, 8.14], [1.742, 4.174, 10.08], [4.206, 6.713, 10.214], [6.268, 6.268, 8.354], [4.174, 1.742, 10.08], [6.357, 2.25, 8.332], [4.247, 6.458, 8.338], [2.862, 2.862, 10.693], [0.005, 4.228, 6.192], [4.346, 1.946, 8.274], [-0.174, 1.929, 8.287], [6.505, 8.399, 8.281], [-1.99, 4.247, 8.338], [-0.05, 6.505, 8.281], [1.929, 8.275, 8.287], [-2.543, 5.906, 10.483], [0.027, 4.123, 10.694], [2.498, 5.861, 10.397], [4.122, 0.027, 10.694], [1.946, 4.346, 8.274], [5.861, 2.498, 10.397]], "held_atoms": [0, 1, 2, 3, 4, 5, 6, 7, 8, 9, 10, 11, 12, 13, 14, 15, 16, 17, 18, 19, 20, 21, 22, 23, 24, 25, 26, 27, 28, 29, 30, 31], "kicked_atoms": [49, 59], "direction_of_the_kick": [0, 0, 1], "moves_of_over_0.2_Å_by_the_end_of_the_trial_at_12.57_eV": {"Ti 33": [0.01, 0.18, 0.24], "Ti 34": [0.08, 0.13, 0.2], "Ti 35": [-0.02, -0.15, -0.14], "Ti 36": [-0.18, -0.04, 0.12], "Ti 47": [-0.17, -0.11, -0.01], "Ti 49": [0.68, -0.63, 5.57], "Ti 51": [-0.11, -0.07, 0.15], "Ti 53": [-0.29, 0.03, 0.11], "Ti 54": [-0.44, -0.03, -0.01], "O 56": [0.05, 0.29, 0.22], "O 58": [-0.37, -0.02, 0.04], "O 59": [-0.52, -1.7, 5.08], "O 60": [-0.2, 0.39, 0.06], "O 64": [-0.17, -0.17, 0.2], "O 66": [-0.21, 0.08, -0.05], "O 67": [-0.37, -0.02, 0.09], "O 69": [-0.22, -0.08, 0.0]}}, "run_times": ["r²SCAN relaxation in VASP (70 atoms): 1,558 s on 32 vCPUs (Intel Xeon).", "single point in VASP (r²SCAN), 8 runs (68 to 70 atoms): 156 to 1,669 s each on 32 vCPUs (AMD EPYC, Intel Xeon).", "single points of a free atom or molecule in VASP, in several spin states (r²SCAN), 5 runs (2 atoms): 146 to 318 s each on 16 vCPUs (AMD EPYC).", "a leg of a r²SCAN trajectory in VASP, 15 runs (70 atoms): 2,425 to 9,665 s each on 32 vCPUs (AMD EPYC, Intel Xeon).", "single points in VASP (r²SCAN, r²SCAN+rVV10, PBEsol, RPBE), 2 runs (68 to 70 atoms): 615 to 621 s each on 32 vCPUs (AMD EPYC, Intel Xeon).", "single points of a free atom or molecule in VASP, in several spin states (r²SCAN, r²SCAN+rVV10, PBEsol, RPBE) (2 atoms): 232 s on 16 vCPUs (AMD EPYC).", "r²SCAN single point in VASP, with Bader's charges by critic2 (70 atoms): 237 s on 32 vCPUs (AMD EPYC)."]}